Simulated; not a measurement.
{"material": "amorphous Ge₂₀Si₁₃Te₆₇", "family": "selector and phase-change alloys", "design": {"base": "Te", "second": "Si", "second_percent": 13, "third": "Ge", "third_percent": 20, "fourth": null, "fourth_percent": 0}, "nominal_atomic_percent": {"Ge": 20.0, "Si": 13.0, "Te": 67.0}, "method": "One cell of this glass, which learned potentials quenched from the melt and DFT then relaxed. One cell's values scatter about the glass's. The melts were cooled under a load, which was chosen to bring six trial glasses near their measured densities. So fast a quench leaves more disorder than a real glass has, and the composition may really crystallise or unmix. VASP then calculated the cells in r²SCAN+rVV10 at one k-point, without spin. A cell counts as relaxed if no force is over 0.15 eV/Å. A learned potential proposes how the ions follow a strain or a field, and directions in which it slides are pinned. That can leave one cell's modulus a fifth too high. The moduli are Voigt's averages, an upper bound. Neighbours are counted within 0.4 Å of the sum of their covalent radii but not across four-membered rings, and their means are over the atoms. The mean bond length averages each kind of bond's median. The formation energy is from the elements' crystals and molecules, whose runs had their own cutoff and k-meshes, with no correction. The electrons' responses are plain r²SCAN's. The spectrum is of independent electrons on a finer mesh, with the empty bands raised by HSE06's shift. Tauc's line is fitted where α is 100,000 to 400,000 per cm. The index is at 1550 nm, from that spectrum alone. The index leaves out the defects' absorption, below the Tauc gap or under 0.25 eV in r²SCAN. A nearly gapless cell's index can be a fifth from the others'.", "check_against_measurements": {"summary": "Against measurements on chalcogenide films and glasses, this method's mean error, and its root-mean-square error in a change, were: density 3% low and 4% (32 cases, and 1 with no value); Young's modulus 14% low and 20% (32 cases); index 7% high and 11% (18 cases); dielectric constant κ 4% high and 24% (8 cases, and 2 with no value); Tauc gap 22% low and 29% (27 cases). Over amorphous materials of all sorts, they were 1% high and 2% for 50 bond lengths, and 1% high and 13% for 53 coordination numbers. Between like materials the Tauc gap did no better than predicting no change. There were too few cases to judge dielectric constant κ. No formation energy or thermal conductivity was compared.", "properties": {"density": {"bar": "met", "least_change_taken_as_resolved": "10%"}, "Young's modulus": {"bar": "missed, with an error in a change of 20%, against a bar of 13% and 44% for predicting no change", "least_change_taken_as_resolved": "22%"}, "refractive index": {"bar": "missed, with an error in a change of 11%, against a bar of 3.5% and 22% for predicting no change", "least_change_taken_as_resolved": "13%"}, "mean bond length": {"bar": "missed, with an error in a change of 2.7% among films, against a bar of 2% and 22% for predicting no change", "least_change_taken_as_resolved": "4%"}, "mean coordination number": {"bar": "missed, with an error in a change of 13% (15% among films), against a bar of 10% and 69% for predicting no change", "least_change_taken_as_resolved": "17%"}}, "failed": {"Tauc gap, between like materials": "an error in a change of 29%, against a bar of 9% and 24% for predicting no change"}}, "atoms_in_the_cell": {"Ge": 20, "Si": 13, "Te": 67}, "density_g_per_cm3": 4.88, "youngs_modulus_gpa": 16.012, "mean_coordination": 2.64, "mean_bond_length_angstrom": 2.613, "formation_energy_ev_per_atom": 0.041, "static_dielectric_constant": 15.865, "refractive_index": 3.585, "tauc_gap_ev": 0.662, "bulk_modulus_gpa": 13.371, "shear_modulus_gpa": 6.157, "electronic_dielectric_constant": 10.818, "hse06_gap_between_levels_at_gamma_ev": 0.884, "failures": [], "structure_from_the_learned_potential": {"cubic_cell_side_angstrom": 15.139, "positions_angstrom": {"Ge": [[9.769, 3.782, 12.454], [10.885, 1.444, 5.801], [9.757, 12.818, 2.488], [6.282, 5.159, 14.609], [12.114, 6.567, 2.499], [1.075, 11.462, 0.124], [8.321, 13.548, 10.882], [4.977, 14.194, 5.724], [13.234, 1.799, 10.584], [13.562, 13.161, 2.034], [9.349, 1.991, 9.158], [7.356, 3.115, 0.326], [1.903, 2.413, 11.337], [1.869, 15.029, 2.881], [9.675, 8.787, 7.439], [6.274, 3.077, 11.268], [5.447, 8.992, 6.56], [6.148, 11.23, 3.566], [2.366, 11.94, 7.184], [7.377, 11.917, 13.993]], "Si": [[3.752, 6.259, 4.918], [11.97, 8.063, 9.516], [1.931, 8.528, 7.811], [9.358, 9.957, 11.79], [2.704, 6.015, 0.947], [3.502, 0.268, 9.06], [13.308, 2.742, 12.804], [10.036, 9.487, 3.062], [5.049, 1.237, 2.519], [13.321, 14.948, 3.619], [6.188, 14.379, 2.006], [0.708, 8.322, 9.789], [1.081, 10.044, 12.386]], "Te": [[13.08, 0.946, 7.096], [2.794, 4.716, 3.148], [0.145, 10.755, 10.149], [14.045, 6.611, 9.397], [5.992, 12.853, 11.711], [1.619, 10.438, 2.428], [12.218, 4.995, 12.706], [1.401, 14.294, 8.193], [11.588, 12.606, 0.504], [5.506, 14.062, 8.299], [13.564, 13.672, 5.752], [0.361, 6.796, 0.342], [3.052, 1.525, 1.07], [3.954, 10.013, 8.521], [11.555, 8.688, 11.963], [6.437, 1.044, 14.203], [3.747, 4.657, 14.153], [2.052, 7.767, 11.852], [6.875, 2.932, 2.872], [11.669, 3.247, 9.079], [6.237, 6.83, 7.798], [12.074, 9.948, 7.894], [9.098, 12.63, 8.566], [8.2, 10.62, 1.742], [3.422, 12.339, 4.841], [0.322, 2.301, 9.257], [12.637, 14.435, 10.328], [7.579, 9.2, 13.315], [0.585, 10.122, 6.396], [4.22, 8.647, 4.292], [14.179, 11.004, 3.368], [0.606, 3.027, 13.511], [8.932, 0.905, 11.469], [7.41, 3.658, 8.875], [14.301, 10.232, 14.022], [6.446, 6.975, 1.317], [9.609, 5.663, 2.536], [13.02, 4.483, 5.478], [8.29, 14.78, 0.682], [4.868, 12.54, 1.023], [3.459, 0.329, 11.582], [10.982, 0.71, 3.309], [10.931, 11.355, 4.508], [2.1, 6.192, 6.874], [0.419, 13.959, 0.579], [8.908, 0.401, 7.11], [2.881, 11.493, 13.429], [3.7, 4.219, 10.434], [7.375, 10.549, 5.999], [11.692, 8.81, 1.261], [5.941, 5.176, 5.584], [7.413, 5.458, 12.255], [13.85, 14.227, 12.806], [7.209, 13.753, 4.306], [10.31, 3.959, 5.911], [8.229, 10.094, 9.499], [10.113, 6.547, 8.861], [12.258, 0.911, 14.215], [3.976, 8.175, 0.74], [12.917, 7.133, 4.937], [8.969, 7.639, 4.452], [9.901, 3.415, 15.1], [13.843, 4.874, 1.467], [3.969, 1.309, 4.86], [14.944, 1.626, 3.177], [9.964, 12.322, 12.524], [3.667, 2.679, 8.088]]}}, "structure_relaxed_by_dft": {"cubic_cell_side_angstrom": 15.223, "positions_angstrom": {"Ge": [[9.851, 3.753, 12.662], [10.856, 1.457, 5.839], [9.75, 12.971, 2.461], [6.357, 5.281, 14.721], [12.111, 6.613, 2.396], [1.081, 11.507, 0.191], [8.426, 13.68, 10.86], [5.013, 14.255, 5.762], [13.358, 1.791, 10.598], [13.596, 13.214, 2.066], [9.477, 2.058, 9.245], [7.386, 3.24, 0.412], [1.975, 2.302, 11.386], [1.888, 15.032, 2.871], [9.709, 8.836, 7.358], [6.441, 3.043, 11.365], [5.47, 9.134, 6.613], [6.17, 11.404, 3.666], [2.48, 11.983, 7.29], [7.554, 11.789, 13.893]], "Si": [[3.767, 6.384, 4.964], [12.102, 8.092, 9.444], [1.904, 8.575, 7.896], [9.63, 9.978, 11.771], [2.729, 6.118, 0.929], [3.614, 0.113, 9.159], [13.448, 2.727, 12.824], [9.973, 9.545, 2.901], [5.008, 1.352, 2.571], [13.375, 14.964, 3.706], [6.116, 14.571, 2.042], [0.687, 8.322, 9.865], [1.045, 10.072, 12.501]], "Te": [[13.089, 0.981, 7.111], [2.841, 4.856, 3.156], [0.06, 10.734, 10.275], [14.153, 6.602, 9.379], [6.1, 12.885, 11.665], [1.582, 10.467, 2.493], [12.309, 4.971, 12.769], [1.451, 14.202, 8.415], [11.592, 12.789, 0.507], [5.518, 13.858, 8.361], [13.545, 13.721, 5.866], [0.348, 6.582, 0.112], [2.972, 1.633, 1.145], [3.915, 10.033, 8.642], [11.836, 8.763, 11.906], [6.474, 1.216, 14.292], [3.85, 4.717, 14.266], [2.044, 7.805, 11.942], [6.852, 3.029, 2.955], [11.813, 3.285, 9.082], [6.255, 6.957, 7.84], [12.169, 9.964, 7.806], [9.378, 12.689, 8.607], [8.117, 10.79, 1.693], [3.346, 12.45, 4.9], [0.385, 2.179, 9.307], [12.65, 14.534, 10.409], [7.938, 9.114, 13.338], [0.643, 10.238, 6.496], [4.23, 8.772, 4.352], [14.15, 10.971, 3.31], [0.666, 3.006, 13.51], [8.961, 0.977, 11.573], [7.597, 3.801, 9.015], [14.387, 10.266, 14.187], [6.46, 7.165, 1.307], [9.588, 5.668, 2.437], [12.942, 4.546, 5.389], [8.214, 14.868, 0.667], [4.618, 12.784, 1.326], [3.602, 0.24, 11.683], [11.006, 0.612, 3.375], [10.934, 11.388, 4.381], [2.114, 6.273, 6.907], [0.385, 14.015, 0.581], [8.942, 0.387, 7.26], [2.859, 11.515, 13.512], [3.804, 4.099, 10.46], [7.209, 10.93, 6.241], [11.605, 8.83, 1.095], [5.936, 5.267, 5.674], [7.545, 5.452, 12.365], [13.942, 14.282, 12.858], [7.241, 13.92, 4.304], [10.244, 3.975, 5.974], [8.425, 10.197, 9.536], [10.169, 6.637, 8.895], [12.392, 0.913, 14.252], [3.986, 8.293, 0.677], [12.834, 7.188, 4.859], [8.973, 7.688, 4.315], [9.959, 3.391, 0.092], [13.954, 4.882, 1.586], [3.913, 1.28, 4.89], [15.028, 1.541, 3.282], [10.019, 12.403, 12.583], [3.876, 2.499, 8.157]]}}, "run_times": ["melt and quench on a learned NEP in LAMMPS, and an anneal on PET-MAD-S 1.6, 6 runs (100 atoms): 839 to 873 s each on 4 vCPUs (AMD EPYC).", "r²SCAN+rVV10 relaxation in VASP, 6 runs (100 atoms): 445 to 3,018 s each on 16 vCPUs (AMD EPYC, Intel Xeon).", "r²SCAN response to a field in VASP, 4 runs (100 atoms): 1,345 to 2,995 s each on 16 vCPUs (AMD EPYC, Intel Xeon).", "r²SCAN+rVV10 force constants in VASP, 4 runs (100 atoms): 642 to 947 s each on 16 vCPUs (AMD EPYC, Intel Xeon).", "r²SCAN+rVV10 elastic constants in VASP, 6 runs (100 atoms): 1,178 to 1,995 s each on 16 vCPUs (AMD EPYC, Intel Xeon).", "HSE06 levels in VASP, 4 runs (100 atoms): 143 to 317 s each on 16 vCPUs (AMD EPYC, Intel Xeon).", "r²SCAN optical spectrum in VASP, 4 runs (100 atoms): 488 to 736 s each on 16 vCPUs (AMD EPYC, Intel Xeon)."]}